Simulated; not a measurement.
{"formula": "Hf6ZnAs2", "space_group": "P-62m", "property": "optical response and colour of a metal", "method": {"name": "r²SCAN", "program": "dft", "known_error": "In our tests on 21 metals, its reflectance near 633 nm missed the measured one by 4 percentage points in the median, but by 19 to 28 in copper, TiN and AuAl₂, and in an earlier test by 38 in VN."}, "notes": ["The spectrum is that of independent particles, without local fields or spin–orbit coupling. The free electrons' damping isn't calculated, but taken as 0.1 eV. The transitions between bands are smeared by 0.1 eV, and their lifetimes, which would smooth peaks and dips, are left out.", "A reflectance is a flat surface's at normal incidence, and the colour is that of its mirror reflection in daylight. They and ε are means over polarisations. The film is free-standing and has that mean ε, and the sunlight is AM1.5G. The sphere is far smaller than the wavelength, and a value for a range is a mean over photon energy.", "The lowest plasmon is taken as the first energy at which ε₁ rises through zero with an ε₂ under 2, or under 5 if that zero is sharp. The strongest peak of energy loss can lie far higher. Over 8 eV ε₁ often grazes zero, so the plasmon can be many eV wide, and another zero could have counted. Its energy hasn't been tested against measurement."], "values": {"unscreened_plasma_energy_of_free_electrons_eV": 2.94, "least_unscreened_plasma_energy_over_polarisations_eV": 1.95, "polarisation_of_plasmon_and_onset": "along c", "lowest_plasmon_eV": 18.53, "interband_onset_eV": null, "reflectance_percent": {"450 nm": 48, "550 nm": 53, "633 nm": 57, "650 nm": 57}, "permittivity_at_633_nm": {"ε1": 1.8, "ε2": 27}, "interband_ε2": {"0.5 eV": 44, "0.75 eV": 26, "1 eV": 23, "1.25 eV": 22, "1.5 eV": 25, "2 eV": 25, "3 eV": 13, "5 eV": 12}, "colour_CIELAB": {"L*": 78, "a*": 0, "b*": 5, "C*": 5}, "sunlight_absorbed_by_an_opaque_piece_percent": 47, "daylight_through_a_10_nm_film_percent": 21, "width_of_hyperbolic_range_eV": 0.0, "absorption_of_a_small_sphere_in_water_um2_per_um3": {"400 to 700 nm": 14, "700 to 1350 nm": 4.1}, "mean_interband_ε2_from_800_to_2500_nm": 26}, "structure": {"cell": {"a": 7.326, "c": 3.718}, "sites": [["Hf", "3f", 0.4103, 0, 0], ["Hf", "3g", 0.749, 0, 0.5], ["Zn", "1a", 0, 0, 0], ["As", "2d", "1/3", "2/3", 0.5]], "relaxed_in": "r²SCAN", "starting_structure": "a calculated one from the Alexandria database"}, "ground_state": {"method": "r²SCAN", "program": "dft", "energy_above_hull_meV_per_atom": 19, "magnetic_order": "none"}, "notes_on_the_results": {"notes": ["The free electrons' plasma energy is 2.94 eV (2.0 across c and 4.3 along c). The plasmon is given for light polarised along c, where the crystal conducts best. That polarisation's ε₁ first rises through zero at 0.81 eV, but with an ε₂ of 13 that is too damped to count as a plasmon. The lowest zero that is sharp, or has little loss, is the plasmon at 18.53 eV.", "Up to 8 eV, the mean ε₂ of the transitions between bands has local peaks of 28 at 1.8 eV, 14 at 4.8 eV and 8.1 at 6.8 eV. For light polarised along c, the ε₂ of the transitions between bands is already over 1 at 0.3 eV, the lowest energy that is looked at, so no onset is given. A clear window, in which it stays under 1 just above the plasmon, is looked for only where the plasmon lies under 5 eV.", "At 633 nm, by axis, ε is 3.6 + 26i across c and −1.9 + 29i along c. Depending on the polarisation, it reflects 56% across c and 61% along c, a contrast of 5 points.", "Between 0.5 and 5 eV, a small sphere of it in water absorbs with its most prominent peak at 3.12 eV, where its cross-section for each volume is 25 μm² per μm³ and ε is −0.83 + 11i for the polarisation that absorbs most. By 5 eV that cross-section has risen further, to 44. The sphere's plasmon needs ε₁ near −3.5 and a small ε₂.", "From 1.93 eV to 2.46 eV, ε₁ is negative for one polarisation and positive for another, and that is the widest of several such stretches. But to count as hyperbolic it has to be larger in size than ε₂ in both, and no such range is 0.05 eV wide. Within that stretch it comes nearest at 2.32 eV, where ε is 2.8 + 22i across c and −2.2 + 18i along c."]}, "run_times": {"this_property": ["r²SCAN single point with independent-particle optics (9 atoms, 432 k-points, 181 bands, k·p interpolation between the k-points): 2.1 min on 4 vCPUs (AMD EPYC)."]}}